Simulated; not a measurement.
{"formula": "K3ReO4", "space_group": "I-42m", "property": "effective masses", "method": {"name": "r²SCAN without spin–orbit coupling or phonons, as the bare bands' conductivity masses, averaged over each edge's carriers at 300 K", "program": "The DFT code and BoltzTraP2 26.3.1"}, "notes": ["A carrier's mass is the harmonic mean over directions.", "The distance to the next band is the least at one k-point, among the states within 0.1 eV of the edge.", "Spin–orbit coupling on its heavy atoms can change the masses markedly.", "Values are capped at 50 mₑ. A heavier mass is only rough, and the interpolation's noise can make it far too light.", "Coordinates of k are in the reciprocal axes of the conventional cell.", "The remaining notes are on the crystal's structure and ground state.", "The gap in r²SCAN is typically 20 to 30% too narrow, by our tests."], "caution": "Some of these results are doubtful; see the notes after them.", "structure": {"cell": {"a": 6.23, "c": 7.609}, "sites": [["K", "2a", 0, 0, 0], ["K", "4d", 0, 0.5, 0.25], ["Re", "2b", 0, 0, 0.5], ["O", "8i", 0.2008, 0.2008, 0.445]], "relaxed_in": "r²SCAN", "starting_structure": "a calculated one, made by putting other elements into a structure from the Materials Project or the Crystallography Open Database and relaxing it with the learned potential PET-OMat"}, "values": {"electron_mass_mₑ": 4.2, "electron_masses_by_direction_mₑ": {"in the ab plane": 2.9, "along c": "over 50"}, "electron_density_of_states_mass_mₑ": 12, "effective_density_of_conduction_states_at_300_K_per_cm3": 1.1e+21, "conduction_bottom_at": "zone-boundary point k = (0.5, 0, 0.5)", "distance_to_the_next_conduction_band_eV": 0.07, "hole_mass_mₑ": 11, "hole_masses_by_direction_mₑ": {"in the ab plane": 17, "along c": 6.7}, "hole_density_of_states_mass_mₑ": 23, "effective_density_of_valence_states_at_300_K_per_cm3": 2.7e+21, "valence_top_at": "zone-boundary point k = (0.5, 0.5, 0.5)", "distance_to_the_next_valence_band_eV": 1.41}, "ground_state": {"method": "r²SCAN", "program": "dft", "energy_above_hull_meV_per_atom": 8, "magnetic_order": "none"}, "notes_on_the_results": {"notes": ["Electrons, whose edge lies at the zone-boundary point k = (0.5, 0, 0.5): 2.86 mₑ in the ab plane and 66 along c, with a harmonic mean of 4.20. Their density-of-states mass, with all bands and valleys, is 12.2 mₑ. At the edge's own wavevector, the next band lies 0.24 eV higher. Among the states within 0.1 eV of the edge, that vertical distance falls to about 0.07 eV."], "on_the_method": {"known_error": "We have no test on bands as narrow as its electrons' and holes', whose masses depend strongly on the functional, and whose real carriers often hop as small polarons."}}, "run_times": {"this_property": ["r²SCAN single point with band energies, 2 runs (8 atoms, 75 k-points): 12 s (bands at 30 k-points) and 15 s (bands at 40 k-points) on 4 vCPUs (Intel Xeon).", "r²SCAN single point with band energies, 3 runs (8 atoms, 75 k-points): from 9 s (bands at 244 k-points) to 13 s (bands at 320 k-points) on 16 vCPUs (AMD EPYC), summing to 33 s.", "BoltzTraP2, band interpolation and Boltzmann transport (8 atoms, 4 bands, 274 irreducible k-points): 6 s on 4 vCPUs (AMD EPYC).", "Together these used 11 vCPU-minutes."]}}